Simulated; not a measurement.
{"formula": "Ca2VH6", "space_group": "Fm-3m", "property": "relaxed structure and formation energy", "method": {"name": "r²SCAN", "program": "dft", "known_error": "On compounds other than oxides and halides in our tests, it missed measured formation enthalpies by 0.06 eV per atom and volumes by 1.6% on average. Its competing phases and elements may have used any of our builds. Put on one zero, their energies agreed within 0.13 meV per atom in nine of ten, but about one magnetic run in fifty ended in another state."}, "notes": ["A learned potential took the relaxation's first steps, and DFT finished it. No distortion of lower symmetry was looked for, except any that an order of spins or orbitals brings, so the crystal may be unstable against one.", "The hull is built from a list of measured and predicted phases of these elements, in the same method. Most of those were relaxed by a learned potential and then loosely by DFT, which in a few left the potential's cell as it was.", "In our tests the cohesive energies of 22 transition metals missed by 0.4 eV per atom on average, and a compound carries its elements' errors in proportion.", "The formation energy leaves out zero-point energy, which matters with so much hydrogen.", "The formation energy is relative to fcc Ca, bcc V and H₂ molecules.", "Our list of phases has no other structure of this formula, so none was compared.", "Its gap is called direct or indirect in the zone of the magnetic cell, which is 4 times as large as the crystal's primitive cell and folds its bands.", "r²SCAN can choose the wrong magnetic order, or give one to a crystal that really has none."], "caution": "Some of these results are doubtful; see the notes after them.", "structure": {"cell": {"a": 7.294}, "sites": [["Ca", "8c", 0.25, 0.25, 0.25], ["V", "4a", 0, 0, 0], ["H", "24e", 0.2455, 0, 0]], "relaxed_in": "r²SCAN", "before_relaxation": {"source": "a calculated one from the Alexandria database", "space_group": "Fm-3m", "cell": {"a": 7.266}, "sites": [["Ca", "8c", 0.25, 0.25, 0.25], ["V", "4a", 0, 0, 0], ["H", "24e", 0.2468, 0, 0]]}}, "values": {"formation_energy_eV_per_atom": -0.539, "energy_above_hull_meV_per_atom": 4, "cohesive_energy_eV_per_atom": 3.08, "band_gap_eV": 1.91, "gap_is_direct": true, "least_direct_gap_eV": 1.91, "density_g_per_cm3": 2.35, "volume_Å3_per_atom": 10.78, "magnetic_order": "antiferromagnetic", "kind_of_order_is_decided_in_this_method": true, "net_moment_μB_per_formula_unit": 0.0, "dimensions_of_bonding": 3, "is_polar": false, "nearest_neighbours_Å": {"V–H": 1.79, "Ca–H": 2.58}, "neighbours": {"Ca": "12 H at 2.58 Å [CaH₁₂ cuboctahedron]", "V": "6 H at 1.79 Å [VH₆ octahedron]", "H": "1 V at 1.79 Å and 4 Ca at 2.58 Å"}, "shortest_distances_of_other_pairs_Å": {"Ca–V": 3.16, "Ca–Ca": 3.65}, "lowest_mixture_of_other_formulas": [{"formula": "CaH2", "space_group": "Pnma", "share_of_atoms": 0.667, "formation_energy_eV_per_atom": -0.673, "structure_is_from": "the Materials Project"}, {"formula": "VH2", "space_group": "I4/mmm", "share_of_atoms": 0.333, "formation_energy_eV_per_atom": -0.282, "structure_is_from": "the Materials Project"}], "energy_above_that_mixture_meV_per_atom": 4}, "notes_on_the_results": {"notes": ["Through its 12 H, Ca shares faces with 6 Ca and 4 V, and corners with 12 Ca. Through its 6 H, V shares faces with 8 Ca.", "Without a U, the gap in r²SCAN of a compound with moments on an open d shell can be several times too narrow."]}, "run_times": {"relaxation_and_ground_state": ["The learned potential PET-OMat, first guess at the structure, which DFT may not use (9 atoms): 11 s on 4 vCPUs (AMD EPYC).", "r²SCAN single point, 10 runs: from 3 s (9 atoms, 5×5×5 k-mesh, light settings) to 20 s (18 atoms, 64 k-points, spin-polarised, light settings) on 4 vCPUs (Intel Xeon), summing to 93 s.", "r²SCAN single point, 2 runs (spin-polarised): 18 s (36 atoms, 128 k-points) and 19 s (18 atoms, 256 k-points) on 16 vCPUs (Intel Xeon).", "r²SCAN relaxation (9 atoms, 5×5×5 k-mesh, spin-polarised, 6 steps): 11 s on 4 vCPUs (Intel Xeon).", "r²SCAN single point with band energies, 3 runs (36 atoms, 128 k-points, spin-polarised): from 8 s (bands at 14 k-points) to 33 s (bands at 40 k-points) on 16 vCPUs, summing to 51 s.", "Together these used 31 vCPU-minutes."]}}